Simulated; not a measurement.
{"formula": "C18H20CuN6O8", "space_group": "P-1", "property": "band gap and magnetic moments under pressure", "method": {"name": "r²SCAN+rVV10, from cells of slightly less and more volume with the shape and atoms relaxed, at 0 K", "program": "dft", "known_error": "In our tests of r²SCAN on nine mostly stiff crystals without moments, the gap's dE/d ln V was on average 1.0 eV from the measured one and its dE/dP 7 meV per GPa, though a soft crystal's error per GPa can be many times that, and those tests say nothing of a magnet's slopes."}, "notes": ["Its molecules, chains or layers are only weakly bound to one another, so the modulus, and any slope per GPa, is rough.", "The remaining notes are on the crystal's structure and ground state.", "r²SCAN binds monovalent Cu in oxides too weakly against divalent Cu and the metal, by about 0.1 eV for each Cu atom in our test against measurement. So it makes Cu₂O unstable against CuO and Cu, though the real one is stable.", "Without a U, the gap in r²SCAN+rVV10 of a compound with moments on an open d shell can be several times too narrow.", "r²SCAN+rVV10 can choose the wrong magnetic order, or give one to a crystal that really has none."], "caution": "The crystal's structure or ground state is in some doubt; see the notes after the results.", "structure": {"cell": {"a": 6.122, "b": 6.78, "c": 11.851, "alpha": 82.87, "beta": 89.21, "gamma": 71.63}, "sites": [["Cu", "1a", 0, 0, 0], ["C", "2i", 0.0024, 0.7836, 0.4529], ["C", "2i", 0.0457, 0.8761, 0.2477], ["C", "2i", 0.0614, 0.3274, 0.3523], ["C", "2i", 0.148, 0.2426, 0.4618], ["C", "2i", 0.1749, 0.6139, 0.6716], ["C", "2i", 0.2368, 0.7345, 0.4766], ["C", "2i", 0.2833, 0.5142, 0.786], ["C", "2i", 0.3103, 0.0104, 0.7998], ["C", "2i", 0.3198, 0.6492, 0.5854], ["O", "2i", 0.1538, 0.5053, 0.8697], ["O", "2i", 0.2174, 0.2015, 0.0607], ["O", "2i", 0.2811, 0.7382, 0.0178], ["O", "2i", 0.4995, 0.4447, 0.7921], ["N", "2i", 0.0803, 0.1379, 0.6599], ["N", "2i", 0.0945, 0.044, 0.8418], ["N", "2i", 0.3087, 0.0667, 0.6894], ["H", "2i", 0.1009, 0.3041, 0.0996], ["H", "2i", 0.1781, 0.3515, 0.2861], ["H", "2i", 0.2311, 0.8224, 0.2469], ["H", "2i", 0.2381, 0.2864, -0.0091], ["H", "2i", 0.2526, 0.6324, 0.9761], ["H", "2i", 0.3303, 0.1953, 0.4817], ["H", "2i", 0.3539, 0.7624, 0.4118], ["H", "2i", 0.3665, 0.6642, 0.0905], ["H", "2i", 0.4665, 0.9424, 0.8519], ["H", "2i", 0.5011, 0.6075, 0.6061]], "relaxed_in": "r²SCAN+rVV10", "starting_structure": "a measured one from the Crystallography Open Database"}, "values": {"gap_slope_with_pressure_meV_per_GPa": -112, "gap_slope_with_log_volume_eV": 1.88, "least_direct_gap_slope_with_log_volume_eV": 1.85, "log_moment_slope_with_log_volume": null, "hydrostatic_bulk_modulus_GPa": 16.8}, "ground_state": {"method": "r²SCAN+rVV10", "program": "dft", "energy_above_hull_meV_per_atom": 205, "band_gap_eV": 1.41, "magnetic_order": "ferromagnetic", "kind_of_order_is_decided_in_this_method": false}, "notes_on_the_results": {"notes": ["With 2% less and more volume (steps of 0.02 in ln V), and the shape and atoms relaxed, in the same magnetic order, the pressure changes by +0.36 and −0.31 GPa, which is a bulk modulus of 16.8 GPa. Each 1% of volume changes a by 0.47%, b by 0.47% and c by 0.21%, and the angles too.", "The r²SCAN+rVV10 gap changes by −38 meV when squeezed and by +37 meV when stretched, so dE/d ln V is 1.88 eV and dE/dP is −112.4 meV per GPa.", "The least direct gap changes by −37 meV when squeezed and by +37 meV when stretched, so its dE/d ln V is 1.85 eV and its dE/dP is −110.6 meV per GPa.", "The moments are too weak for a slope, at 0.021 μB per atom. From the squeezed cell to the stretched one, the integral of the spin density's size is 0.021, 0.021 and 0.021 μB per atom.", "The remaining notes are on the crystal's structure and ground state.", "The magnetic order is undecided, since the lowest states are too close to rank with confidence.", "The gap depends on the order: in r²SCAN+rVV10 and on the same k-points, another state, with opposed spins and no net moment, has a gap that is 0.08 eV wider."]}, "run_times": {"this_property": ["r²SCAN+rVV10 relaxation in a fixed cell, 11 runs (53 atoms, 90 k-points, spin-polarised): from 49 s (4 steps) to 5.7 min (10 steps) on 16 vCPUs, summing to 36 min.", "r²SCAN+rVV10 single point with band energies, 3 runs (53 atoms, 90 k-points, spin-polarised): from 51 s (bands at 52 k-points) to 1.7 min (bands at 53 k-points) on 16 vCPUs (Intel Xeon), summing to 3.5 min.", "Together these used 10 vCPU-hours."]}}